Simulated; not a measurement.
{"formula": "C12H20N12Na2NiO18", "space_group": "P-1", "property": "orbital make-up of the electronic states", "method": {"name": "r²SCAN+rVV10, with Löwdin's projections of the states", "program": "our DFT code", "known_error": "In our tests on 61 crystals, our DFT code and VASP agreed within 0.05 eV on a centre and 1 point on a share nine times in ten, but another choice of orbitals often changes a share by 10 to 60% of itself, and typically moves a centre by 0.1 eV, or by 0.3 for an early metal's d and 0.7 for a metal's p."}, "notes": ["Our DFT code projects the states on free atoms' orbitals, made orthogonal by Löwdin's method, and our own script averages over energy, so counts and shares are approximate.", "A shell's centre is the mean energy of the middle 80% of its filled states, over all its element's atoms, and its marks are the means around their 10% and 90% points. Its count includes its share of the bonds, so a formally empty shell has one too.", "Energies are from the valence-band top, and states are counted down to −12 eV. A shell may have gaps between its marks, so its centre is a mean and needn't be a level. Weight in a distant band can pull a mark far out, and the centre too.", "The shares of the highest filled and the lowest empty state are means over any states that are degenerate with them. Those within 0.3 eV can differ, since a flatter band nearby can outweigh that state.", "The rest of the states lies in shells that aren't named, such as most elements' outer s, or in no orbital, as between the atoms. Most metals' empty p shells aren't projected on, so their neighbours' counts and shares take in part of that weight.", "The remaining notes are on the crystal's structure and ground state.", "The gap in r²SCAN+rVV10 is typically 20 to 30% too narrow, by our tests."], "caution": "Some of these results are doubtful; see the notes after them.", "values": {"filled_shells": {"Ni 3d": {"electrons_per_atom": 8.5, "centre_eV": -0.95, "lower_mark_eV": -4.7, "upper_mark_eV": 0.0}, "C 2p": {"electrons_per_atom": 1.5, "centre_eV": -7.64, "lower_mark_eV": -10.9, "upper_mark_eV": -5.5}, "O 2p": {"electrons_per_atom": 4.8, "centre_eV": -4.7, "lower_mark_eV": -8.4, "upper_mark_eV": -2.3}, "N 2p": {"electrons_per_atom": 3.4, "centre_eV": -5.83, "lower_mark_eV": -10.8, "upper_mark_eV": -2.3}, "H 1s": {"electrons_per_atom": 0.4, "centre_eV": -8.65, "lower_mark_eV": -10.7, "upper_mark_eV": -5.8}}, "shares_within_0.3_eV_of_the_valence_band_top_percent": {"Ni 3d": 86, "O 2p": 8, "the rest": 5}, "shares_within_0.3_eV_of_the_conduction_band_bottom_percent": {"Ni 3d": 62, "O 2p": 14, "N 2p": 12, "C 2p": 2, "H 1s": 1, "the rest": 9}, "shares_of_the_highest_filled_state_percent": {"Ni 3d": 86, "O 2p": 5, "N 2p": 1, "the rest": 8}, "shares_of_the_lowest_empty_state_percent": {"Ni 3d": 62, "O 2p": 13, "N 2p": 12, "C 2p": 2, "H 1s": 2, "the rest": 10}}, "structure": {"cell": {"a": 6.524, "b": 10.262, "c": 10.309, "alpha": 61.71, "beta": 82.42, "gamma": 72.71}, "sites": [["Na", "2i", 0.2372, 0.4718, 0.5978], ["Ni", "1a", 0, 0, 0], ["C", "2i", 0.0512, 0.6715, 0.8033], ["C", "2i", 0.1061, 0.0825, 0.1978], ["C", "2i", 0.1017, 0.7121, 0.0087], ["C", "2i", 0.3221, 0.9352, 0.6095], ["C", "2i", 0.4722, 0.2684, 0.1882], ["C", "2i", 0.4846, 0.6935, 0.6043], ["O", "2i", 0.0025, 0.3264, 0.6055], ["O", "2i", 0.0847, 0.5886, 0.7438], ["O", "2i", 0.1838, 0.6596, 0.1312], ["O", "2i", 0.2173, 0.9482, 0.2624], ["O", "2i", 0.2073, 0.0695, 0.5438], ["O", "2i", 0.2716, 0.0042, 0.9207], ["O", "2i", 0.3961, 0.3272, 0.0616], ["O", "2i", 0.4211, 0.2515, 0.8221], ["O", "2i", 0.4858, 0.3891, 0.4556], ["N", "2i", 0.0147, 0.1396, 0.0642], ["N", "2i", 0.0665, 0.1782, 0.2622], ["N", "2i", 0.1296, 0.6209, 0.9406], ["N", "2i", 0.361, 0.8415, 0.5426], ["N", "2i", 0.4066, 0.878, 0.7443], ["N", "2i", 0.4309, 0.3569, 0.2607], ["H", "2i", 0.0663, 0.7003, 0.2992], ["H", "2i", 0.0643, 0.2303, 0.6003], ["H", "2i", 0.1244, 0.135, 0.3682], ["H", "2i", 0.2276, 0.5091, 0.9903], ["H", "2i", 0.314, 0.1007, 0.8869], ["H", "2i", 0.3, 0.8841, 0.4379], ["H", "2i", 0.3223, 0.9629, 0.8461], ["H", "2i", 0.3378, 0.4698, 0.2103], ["H", "2i", 0.435, 0.2695, 0.905], ["H", "2i", 0.4343, 0.8007, 0.1937]], "relaxed_in": "r²SCAN+rVV10", "starting_structure": "a measured one from the Crystallography Open Database"}, "ground_state": {"method": "r²SCAN+rVV10", "program": "our DFT code", "energy_above_hull_meV_per_atom": 21, "magnetic_order": "none"}, "notes_on_the_results": {"notes": ["What a shell has below the lowest energy that is counted, as in the 2s bands of N, O and F, is left out, so its count can be short. That limit may run through a band here, so the marks and centres of C 2p, N 2p and H 1s may depend on it.", "The remaining notes are on the crystal's structure and ground state.", "Its volume ends 7% smaller than in the measured structure from which it began. The calculation leaves out thermal and zero-point expansion."]}, "run_times": {"this_property": ["Our DFT code, r²SCAN+rVV10 single point with density of states (65 atoms, 36 k-points, 378-point k-mesh for the density of states): 2.7 min on 16 vCPUs (AMD EPYC)."]}}